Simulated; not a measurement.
{"formula": "Y3Cu3Sb4", "space_group": "I-43d", "property": "point defect", "of": {"defect": "Cu on Y's site"}, "method": {"name": "DD-RSH-CAM supercell at one k-point, with the atoms held where r²SCAN left them after a search in PBEsol, and corrected for its size", "program": "VASP 6.6.1, with our DFT code for the band gap and the permittivities, and pydefect 0.10.1 for the correction"}, "notes": ["Those differ slightly, which adds to the error of any difference between the runs, and can by itself fail a check.", "Charges from 0 to −4 were calculated, in a supercell of 60 atoms whose images lie 9.6 Å apart. There, at one mean-value k-point, away from Γ, VASP relaxed 17 defect structures with PBEsol, and then, with r²SCAN, the best at each charge that the defect held. A relaxation stops, often at its first step in the second functional, once it is predicted to gain under 4 meV more in the first or 8 meV in the second, and that gain is counted. One that runs out of steps may have up to 50 meV left. The size correction (after Kumagai and Oba) uses a static permittivity of 28, from our DFT code's perturbation theory with r²SCAN. That functional gives this crystal a direct gap of only 0.48 eV, so the permittivity is a rough one, from a coarse k-mesh that avoids the points of high symmetry.", "Only the nearest neighbours are listed, so longer bonds may be left out.", "A shallow level's depth isn't the hybrid's own, since the model takes its mass and permittivity from the study in r²SCAN."], "caution": "Some of these results are doubtful; see the notes after them.", "values": {"host_band_gap_eV": 0.42, "stable_charges": [0, -1, -2], "further_charges_may_be_stable": true, "transition_levels": [{"charges": "0/-1", "above_valence_band_eV": 0.01, "below_conduction_band_eV": 0.41, "kind": "shallow acceptor"}, {"charges": "-1/-2", "above_valence_band_eV": 0.05, "below_conduction_band_eV": 0.37, "kind": "shallow acceptor"}]}, "structure": {"cell": {"a": 9.569}, "sites": [["Y", "12a", 0.375, 0, 0.25], ["Cu", "12b", 0.875, 0, 0.25], ["Sb", "16c", 0.0782, 0.0782, 0.0782]], "relaxed_in": "r²SCAN", "starting_structure": "a calculated one from the Materials Project"}, "ground_state": {"method": "r²SCAN", "program": "our DFT code", "energy_above_hull_meV_per_atom": 8, "magnetic_order": "none"}, "notes_on_the_results": {"notes": ["VASP then ran DD-RSH-CAM on two of the defect's structures and on the perfect cell, with the atoms held. Those are the states that were stable in r²SCAN or might become so, with any other spin that lay lowest in PBEsol but that neither of the two could hold, and the hybrid hasn't tested any other charge. The valence-band top is the perfect cell's highest level, moved by r²SCAN's step from its k-point to the true top, and the gap of 0.4 eV is DD-RSH-CAM's by our DFT code. These values leave out spin–orbit coupling, which narrows the ground state's gap by 0.09 eV. DD-RSH-CAM's share of exact exchange falls from 100% at short range to 4% at long range, which is the inverse of the crystal's electronic permittivity, and is half way between at 0.4 Å. In our tests DD-RSH-CAM gives Cu₂O its measured gap, but makes those of CuCl, CuBr and CuI 0.5 to 0.8 eV too wide.", "As the Fermi level rises through the gap, the defect's charge goes from 0 to −1, then −2. (0/−1) is shallow: no deeper state of its hole was found, and a hydrogen-like model with a calculated band mass of 0.74 free-electron masses binds it by roughly 0.013 eV. (−1/−2) is shallow: no deeper state of its hole was found, and a hydrogen-like model with a calculated band mass of 0.74 free-electron masses binds it by roughly 0.053 eV. No positive state was found to be stable in the gap.", "Counting from the valence-band top, the study from r²SCAN's energies, in HSE06's gap of 0.6 eV, has (0/−1) shallow, about 0.013 eV from the valence-band top by a hydrogen-like model; (−1/−2) shallow, about 0.053 eV from the valence-band top by a hydrogen-like model.", "At a charge of −2, it has 4 Sb at 2.47 to 3.36 Å and 3 Cu at 2.54 to 3.01 Å, where Y had 4 Cu at 2.93 Å and 8 Sb at 3.26 to 3.37 Å (of which 1 Cu is now 4.41 Å away and 4 Sb are now 4.05 to 4.77 Å away), and lies 1.6 Å off the site.", "In DD-RSH-CAM some of the charge is in a band at a charge of −1, so that state is left out.", "Where Cu has a partly filled d or f shell, its levels are less sure, since its structures and spins come from semilocal functionals, and a hybrid too can misplace such a shell. No run was made at a positive charge, since the search stops where PBEsol shows no level of the defect's own for more holes, so such a state isn't ruled out.", "These further numbers aren't settled. A state at a charge of −1 isn't counted, since some of the charge is in a band. If it is counted, then by DD-RSH-CAM's own states, at −1 and −2, (−1/−2) lies 0.12 eV above the valence-band top. The energy of so spread a hole depends on the cell. At its one k-point, the perfect crystal's highest filled level lies 0.15 eV below the valence-band top, and the hole gains up to 0.08 eV by exchange with itself.", "The remaining notes are on the crystal's structure and ground state.", "In r²SCAN, a gap as narrow as this crystal's is often half the real one, or less."], "on_the_method": {"known_error": "This sort of defect wasn't checked systematically, but donors' levels deeper than 0.1 eV were 0.4 eV from measured ones on average, and anion vacancies' 0.2 eV."}}, "run_times": {"this_property": ["Our DFT code, r²SCAN DFPT permittivity and Born charges with their ground state (20 atoms, 5×5×5 k-mesh, further k-points of its own for the field's response): 1.7 min on 16 vCPUs (AMD EPYC).", "Our DFT code, RPA@r²SCAN dielectric matrix at one q-point with its ground state (20 atoms, 1 k-point, 1,828 empty bands, 150 eV screening cutoff): 60 s on 16 vCPUs (AMD EPYC).", "Our DFT code, DD-RSH-CAM single point (20 atoms, 32 k-points): 2.7 min on 16 vCPUs (AMD EPYC).", "Our DFT code, DD-RSH-CAM's screened stand-in single point with band energies (20 atoms, 32 k-points, bands at 1 k-point): 3.3 min on 16 vCPUs (AMD EPYC).", "Our DFT code, r²SCAN single point (20 atoms, 3×3×3 k-mesh): 8 s on 4 vCPUs (Intel Xeon 6975P-C).", "Our DFT code, HSE06 single point with band energies (20 atoms, 32 k-points, bands at 1 k-point): 2.5 min on 16 vCPUs (AMD EPYC).", "Our DFT code, r²SCAN single point with band energies (20 atoms, 4×4×4 k-mesh, bands at 4 k-points): 22 s on 4 vCPUs (AMD EPYC).", "Our DFT code, r²SCAN DFPT permittivity and Born charges with their ground state (20 atoms, 3×3×3 k-mesh): 4.9 min on 16 vCPUs (AMD EPYC).", "Our DFT code, r²SCAN DFPT Γ-point phonons with their ground state (20 atoms, 3×3×3 k-mesh): 21 min on 16 vCPUs (AMD EPYC).", "pydefect, finite-size charge corrections, 17 runs: 2 to 4 s each on 4 vCPUs, summing to 39 s.", "Its runs, timed or not, include those on the perfect crystal, and the semilocal search for the defect's structures."]}}